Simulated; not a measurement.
{"formula": "ZnSe", "space_group": "F-43m", "property": "the electronic and static permittivities, Born charges and optical vibrations at Γ", "method": {"name": "the dielectric response, starting from the crystal as relaxed in revPBE+D3", "program": "our DFT code", "run_in": "revPBE+D3", "as_run": ["Our DFT code calculated the response to a field and the vibrations at Γ by perturbation theory in revPBE+D3, for the relaxed crystal. The k-mesh may be coarse for the vibrations. It wasn't refined further, since a small error in their forces would change the static permittivity by under 4%."], "by_quantity": ["birefringence: revPBE+D3, of the electrons alone, at long wavelengths; in size", "refractive index: revPBE+D3, of the electrons alone, at long wavelengths"], "in_general": "Perturbation theory gives the electronic permittivity and, except in most magnets, the Born charges. Where it can't take the ground state's functional, another stands in. Harmonic vibrations give the ions' part. Against measurements, r²SCAN's electronic permittivity was typically 5% off (HSE06's 2%), at worst 31% high or 66% low, and the top frequency 3%. Across 120 crystals, r²SCAN's static permittivity was typically 4% off below 20, and 21% above. Our DFT code gives the electrons' response and force constants. A repeat uses VASP. Our own scripts take slopes where runs give only forces or Berry phases, impose symmetry and sum rules, find the modes, and apply Gonze and Lee's formulas.", "caveats": ["In our tests r²SCAN's ε∞ was 7% above measurement in GaAs, but 29% in Cu₂O, whose band edge has d states."]}, "notes": ["Our DFT code calculated the response to a field and the vibrations at Γ by perturbation theory in revPBE+D3, for the relaxed crystal. The k-mesh may be coarse for the vibrations. It wasn't refined further, since a small error in their forces would change the static permittivity by under 4%."], "caution": "Some of these results are doubtful; see the notes after them.", "structure": {"cell": {"a": 5.628}, "sites": [["Zn", "4a", 0, 0, 0], ["Se", "4c", 0.25, 0.25, 0.25]], "relaxed_in": "revPBE+D3", "starting_structure": "a measured one from the Crystallography Open Database"}, "values": {"electronic_permittivity": 7.03, "static_permittivity": 9.8, "refractive_index": 2.651, "birefringence": 0, "lowest_optical_vibration_at_Γ_in_cm⁻¹": 215, "highest_vibration_at_Γ_without_the_longitudinal_shift_in_cm⁻¹": 215, "highest_vibration_at_Γ_with_the_longitudinal_shift_in_cm⁻¹": 253}, "notes_on_the_results": {"notes": ["Electronic permittivity ε∞, with the ions held: 7.03. Well below the gap and above the vibrations, the mean gives a refractive index of 2.651. In revPBE+D3, whose gaps are usually too narrow, the least direct gap is only 1.49 eV, so the index and the figures that follow from it may be too large. In our tests r²SCAN's ε∞ was 7% above measurement in GaAs, but 29% in Cu₂O, whose band edge has d states.", "Born charges in e, as means over directions: Zn +2.02, Se −2.02.", "Static permittivity, with the ions free and the cell held: 9.75. The ions' part comes from the vibration at 215 cm⁻¹, whose kinetic energy is 55% Zn and 45% Se.", "Optical vibrations at Γ, without the longitudinal shift, in cm⁻¹: 215* (×3). Those marked * are infrared-active. With the field that a long polar wave brings, the highest frequency in any direction is 253 cm⁻¹."], "on_the_method": {"caveats": ["In revPBE+D3, whose gaps are usually too narrow, the least direct gap is only 1.49 eV, so the index and the figures that follow from it may be too large."]}}, "run_times": {"this_calculation": ["Our DFT code, revPBE+D3 DFPT Γ-point phonons, permittivity and Born charges with their ground state (2 atoms, 8×8×8 k-mesh, 10×10×10 non-uniform k-mesh for the field's response in a reduced basis): 19 s on 4 vCPUs (Intel Xeon)."]}}